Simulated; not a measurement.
{"formula": "Mg3Ag3Zn2Ga", "space_group": "P-62m", "property": "orbital make-up of the electronic states", "method": {"name": "r²SCAN, with Löwdin's projections of the states", "program": "our DFT code", "known_error": "In our tests on 61 crystals, our DFT code and VASP agreed within 0.05 eV on a centre and 1 point on a share nine times in ten, but another choice of orbitals often changes a share by 10 to 60% of itself, and typically moves a centre by 0.1 eV, or by 0.3 for an early metal's d and 0.7 for a metal's p."}, "notes": ["Our DFT code projects the states on free atoms' orbitals, made orthogonal by Löwdin's method, and our own script averages over energy, so counts and shares are approximate.", "A shell's centre is the mean energy of the middle 80% of its filled states, over all its element's atoms, and its marks are the means around their 10% and 90% points. Its count includes its share of the bonds, so a formally empty shell has one too.", "In our tests against measurement (in arXiv:1505.05245 and arXiv:2007.11150), r²SCAN put the d states of Zn and Cd 1.6 to 3.2 eV too high.", "Energies are from the Fermi level, and states are counted down to −12 eV, or −17 for Zn 3d, Ga 4s and Ga 4p. A shell may have gaps between its marks, so its centre is a mean and needn't be a level. Weight in a distant band can pull a mark far out, and the centre too.", "Densities of states are of both spins, and are converged to about 5%, except beside narrow peaks and in dips. Those at the Fermi level are averaged over about 0.1 eV, so beside a steep edge they take in its tail."], "caution": "Some of these results are doubtful; see the notes after them.", "values": {"filled_shells": {"Ag 4d": {"electrons_per_atom": 9.9, "centre_eV": -5.31, "lower_mark_eV": -6.2, "upper_mark_eV": -4.4}, "Zn 3d": {"electrons_per_atom": 10.0, "centre_eV": -7.78, "lower_mark_eV": -7.9, "upper_mark_eV": -7.4}, "Ga 4s": {"electrons_per_atom": 1.5, "centre_eV": -6.41, "lower_mark_eV": -9.2, "upper_mark_eV": -2.1}, "Ga 4p": {"electrons_per_atom": 3.3, "centre_eV": -2.93, "lower_mark_eV": -6.7, "upper_mark_eV": -0.5}}, "states_at_the_fermi_level_per_eV_per_atom": 0.27, "mean_states_per_eV_per_atom_in_ranges_from_the_fermi_level": {"−1.5 to 0 eV": 0.29, "−0.3 to 0 eV": 0.28, "0 to 0.3 eV": 0.26, "0 to 1.5 eV": 0.24}, "shares_at_the_fermi_level_percent": {"Ga 4p": 24, "Ag 4d": 5, "Ga 4s": 3, "the rest": 67}, "states_at_the_fermi_level_per_eV_per_atom_of_its_element": {"Ag 4d": 0.043, "Zn 3d": 0.003, "Ga 4s": 0.078, "Ga 4p": 0.59}}, "structure": {"cell": {"a": 7.76, "c": 2.947}, "sites": [["Mg", "3f", 0.3001, 0, 0], ["Ag", "3g", 0.628, 0, 0.5], ["Zn", "2c", "1/3", "2/3", 0], ["Ga", "1b", 0, 0, 0.5]], "relaxed_in": "r²SCAN", "starting_structure": "a calculated one from the Alexandria database"}, "ground_state": {"method": "r²SCAN", "program": "our DFT code", "energy_above_hull_meV_per_atom": 76, "magnetic_order": "none"}, "notes_on_the_results": {"notes": ["Within 1.5 eV of the Fermi level the density of states, per eV and atom and averaged over about 0.1 eV, is highest (0.35) at the lower end of that range. Within 1.5 eV of the Fermi level it is lowest (0.15) at +0.80 eV.", "The rest of the states lies in shells that aren't named, such as most elements' outer s, or in no orbital, as between the atoms. At the Fermi level it is so large that the named shells are a poor description. Most metals' empty p shells aren't projected on, so their neighbours' counts and shares take in part of that weight."]}, "run_times": {"this_property": ["Our DFT code, r²SCAN single point with density of states (9 atoms, 432 k-points, 2,200-point k-mesh for the density of states): 25 s on 16 vCPUs (AMD EPYC)."]}}